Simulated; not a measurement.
{"series": "A molecule breaks one of a surface atom's bonds (the etchant: H₂O; the proton's relay: none; the surface: Ge(110), with one H on each top Ge atom; the site: 1; the atom's end groups: F; the atom's bonds to the solid: 3; the kind of bond: one to the solid)", "what_changes": "the bond", "about": "These values are gathered from the members' own records, and the series may have further members that aren't given here. A pair of members is compared in the methods that have both. The methods disagree on it if two put it in opposite orders, each by more than any stated margin, and it's otherwise too close to tell if one is within that margin. Signs are counted likewise. A percentage is null where the mean size is within the margin. Agreement between methods doesn't show that they're right.", "quantities": [{"quantity": "the barrier from the lowest earlier minimum on the surface to the saddle, in eV", "methods_and_checks": ["Plane-wave PAW DFT on slabs in VASP 6.6.1, with no zero-point terms. A learned potential proposed the structures, r²SCAN+rVV10 converged them, and any other method is a single point on those. Where 17 saddles from the same search were set against experiments, mostly for small molecules on silicon and metals, r²SCAN+rVV10's energy from the gas was off by 0.38 eV on average (70% of their mean size), and too low in 16. Against seven measured activation energies of eliminations from silanes, halodisilanes and germanes in the gas, r²SCAN+rVV10 with zero-point terms was off by 0.18 eV on average (8%), and missed our mark on the changes between like reactions (0.28 eV off, or about 100% of their mean size). On those molecules ωB97M-V (7%) and CCSD(T) (5%) met our marks. The highest step of one atom's removal didn't predict the measured activation energies of eight whole etches of Si and SiO₂, and missed our mark. Three of those, all by halogens or their atoms, had a stage for which no path to a stable product was found, and the other five were off by 0.8 eV on average (about 80%). These checks, and any counts of repeated searches, are from calculations in our DFT code, another code. The quickest 26 of 28 steps that were searched afresh in both codes had the same sort of outcome, though in one a search found only a part of the path. Their r²SCAN+rVV10 barriers and other energies differed by a mean 0.018 eV (under 2%), and by at most 0.05 eV but for two reaction energies (0.13 and 0.28 eV), whose searches probably found different products. The other 2 weren't compared. RPBE has no dispersion term, so can put a state that dispersion binds, as it does a large adsorbed molecule, far too high. The methods' agreement is therefore also counted without it. A value “on a cluster” is a hybrid's on the slab, corrected to the named method on a cluster that is cut from it, and so isn't independent of that hybrid's."], "members": [{"member": "to *Ge (a back bond)", "r²SCAN+rVV10": 1.41, "HSE06-D3(BJ)": 1.56, "rev-vdW-DF2": 1.3, "RPBE": 1.47, "ωB97M-V on a cluster": 1.59}, {"member": "to *GeH (a chain bond)", "r²SCAN+rVV10": 1.9, "HSE06-D3(BJ)": 2.07, "rev-vdW-DF2": 1.88, "RPBE": 2.28, "ωB97M-V on a cluster": 2.12}], "agreement": {"margin": 0.03, "all methods but RPBE and ωB97M-V on a cluster": {"on_each_member's_sign": {"agree": 2, "disagree": 0}, "on_each_pair's_order": {"agree": 1, "disagree": 0}}, "all methods": {"on_each_member's_sign": {"agree": 2, "disagree": 0}, "on_each_pair's_order": {"agree": 1, "disagree": 0}}, "HSE06-D3(BJ) against r²SCAN+rVV10": {"on_each_member's_sign": {"agree": 2, "disagree": 0}, "on_each_pair's_order": {"agree": 1, "disagree": 0}, "mean_difference": 0.16, "mean_absolute_difference_as_percent_of_the_mean_size": 9.7, "mean_absolute_difference_in_changes_between_members_as_percent_of_their_mean_size": 4.1}, "rev-vdW-DF2 against r²SCAN+rVV10": {"on_each_member's_sign": {"agree": 2, "disagree": 0}, "on_each_pair's_order": {"agree": 1, "disagree": 0}, "mean_difference": -0.065, "mean_absolute_difference_as_percent_of_the_mean_size": 3.9, "mean_absolute_difference_in_changes_between_members_as_percent_of_their_mean_size": 18.4}, "RPBE against r²SCAN+rVV10": {"on_each_member's_sign": {"agree": 2, "disagree": 0}, "on_each_pair's_order": {"agree": 1, "disagree": 0}, "mean_difference": 0.22, "mean_absolute_difference_as_percent_of_the_mean_size": 13.3, "mean_absolute_difference_in_changes_between_members_as_percent_of_their_mean_size": 65.3}, "ωB97M-V on a cluster against r²SCAN+rVV10": {"on_each_member's_sign": {"agree": 2, "disagree": 0}, "on_each_pair's_order": {"agree": 1, "disagree": 0}, "mean_difference": 0.2, "mean_absolute_difference_as_percent_of_the_mean_size": 12.1, "mean_absolute_difference_in_changes_between_members_as_percent_of_their_mean_size": 8.2}}}, {"quantity": "the largest rise on the whole way from the reactants to the products, any desorption included, in eV", "methods_and_checks": ["Plane-wave PAW DFT on slabs in VASP 6.6.1, with no zero-point terms. A learned potential proposed the structures, r²SCAN+rVV10 converged them, and any other method is a single point on those. Where 17 saddles from the same search were set against experiments, mostly for small molecules on silicon and metals, r²SCAN+rVV10's energy from the gas was off by 0.38 eV on average (70% of their mean size), and too low in 16. Against seven measured activation energies of eliminations from silanes, halodisilanes and germanes in the gas, r²SCAN+rVV10 with zero-point terms was off by 0.18 eV on average (8%), and missed our mark on the changes between like reactions (0.28 eV off, or about 100% of their mean size). On those molecules ωB97M-V (7%) and CCSD(T) (5%) met our marks. The highest step of one atom's removal didn't predict the measured activation energies of eight whole etches of Si and SiO₂, and missed our mark. Three of those, all by halogens or their atoms, had a stage for which no path to a stable product was found, and the other five were off by 0.8 eV on average (about 80%). These checks, and any counts of repeated searches, are from calculations in our DFT code, another code. The quickest 26 of 28 steps that were searched afresh in both codes had the same sort of outcome, though in one a search found only a part of the path. Their r²SCAN+rVV10 barriers and other energies differed by a mean 0.018 eV (under 2%), and by at most 0.05 eV but for two reaction energies (0.13 and 0.28 eV), whose searches probably found different products. The other 2 weren't compared. RPBE has no dispersion term, so can put a state that dispersion binds, as it does a large adsorbed molecule, far too high. The methods' agreement is therefore also counted without it. A value “on a cluster” is a hybrid's on the slab, corrected to the named method on a cluster that is cut from it, and so isn't independent of that hybrid's."], "members": [{"member": "to *Ge (a back bond)", "r²SCAN+rVV10": 1.41, "HSE06-D3(BJ)": 1.56, "rev-vdW-DF2": 1.3, "RPBE": 1.47, "ωB97M-V on a cluster": 1.59}, {"member": "to *GeH (a chain bond)", "r²SCAN+rVV10": 1.9, "HSE06-D3(BJ)": 2.07, "rev-vdW-DF2": 1.88, "RPBE": 2.28, "ωB97M-V on a cluster": 2.12}], "agreement": {"margin": 0.03, "all methods but RPBE and ωB97M-V on a cluster": {"on_each_member's_sign": {"agree": 2, "disagree": 0}, "on_each_pair's_order": {"agree": 1, "disagree": 0}}, "all methods": {"on_each_member's_sign": {"agree": 2, "disagree": 0}, "on_each_pair's_order": {"agree": 1, "disagree": 0}}, "HSE06-D3(BJ) against r²SCAN+rVV10": {"on_each_member's_sign": {"agree": 2, "disagree": 0}, "on_each_pair's_order": {"agree": 1, "disagree": 0}, "mean_difference": 0.16, "mean_absolute_difference_as_percent_of_the_mean_size": 9.7, "mean_absolute_difference_in_changes_between_members_as_percent_of_their_mean_size": 4.1}, "rev-vdW-DF2 against r²SCAN+rVV10": {"on_each_member's_sign": {"agree": 2, "disagree": 0}, "on_each_pair's_order": {"agree": 1, "disagree": 0}, "mean_difference": -0.065, "mean_absolute_difference_as_percent_of_the_mean_size": 3.9, "mean_absolute_difference_in_changes_between_members_as_percent_of_their_mean_size": 18.4}, "RPBE against r²SCAN+rVV10": {"on_each_member's_sign": {"agree": 2, "disagree": 0}, "on_each_pair's_order": {"agree": 1, "disagree": 0}, "mean_difference": 0.22, "mean_absolute_difference_as_percent_of_the_mean_size": 13.3, "mean_absolute_difference_in_changes_between_members_as_percent_of_their_mean_size": 65.3}, "ωB97M-V on a cluster against r²SCAN+rVV10": {"on_each_member's_sign": {"agree": 2, "disagree": 0}, "on_each_pair's_order": {"agree": 1, "disagree": 0}, "mean_difference": 0.2, "mean_absolute_difference_as_percent_of_the_mean_size": 12.1, "mean_absolute_difference_in_changes_between_members_as_percent_of_their_mean_size": 8.2}}}, {"quantity": "the saddle's energy from the gas, in eV", "methods_and_checks": ["Plane-wave PAW DFT on slabs in VASP 6.6.1, with no zero-point terms. A learned potential proposed the structures, r²SCAN+rVV10 converged them, and any other method is a single point on those. Where 17 saddles from the same search were set against experiments, mostly for small molecules on silicon and metals, r²SCAN+rVV10's energy from the gas was off by 0.38 eV on average (70% of their mean size), and too low in 16. Against seven measured activation energies of eliminations from silanes, halodisilanes and germanes in the gas, r²SCAN+rVV10 with zero-point terms was off by 0.18 eV on average (8%), and missed our mark on the changes between like reactions (0.28 eV off, or about 100% of their mean size). On those molecules ωB97M-V (7%) and CCSD(T) (5%) met our marks. The highest step of one atom's removal didn't predict the measured activation energies of eight whole etches of Si and SiO₂, and missed our mark. Three of those, all by halogens or their atoms, had a stage for which no path to a stable product was found, and the other five were off by 0.8 eV on average (about 80%). These checks, and any counts of repeated searches, are from calculations in our DFT code, another code. The quickest 26 of 28 steps that were searched afresh in both codes had the same sort of outcome, though in one a search found only a part of the path. Their r²SCAN+rVV10 barriers and other energies differed by a mean 0.018 eV (under 2%), and by at most 0.05 eV but for two reaction energies (0.13 and 0.28 eV), whose searches probably found different products. The other 2 weren't compared. RPBE has no dispersion term, so can put a state that dispersion binds, as it does a large adsorbed molecule, far too high. The methods' agreement is therefore also counted without it. A value “on a cluster” is a hybrid's on the slab, corrected to the named method on a cluster that is cut from it, and so isn't independent of that hybrid's."], "members": [{"member": "to *Ge (a back bond)", "r²SCAN+rVV10": 1.1, "HSE06-D3(BJ)": 1.27, "rev-vdW-DF2": 1.02, "RPBE": 1.43, "ωB97M-V on a cluster": 1.32}, {"member": "to *GeH (a chain bond)", "r²SCAN+rVV10": 1.58, "HSE06-D3(BJ)": 1.79, "rev-vdW-DF2": 1.6, "RPBE": 2.22, "ωB97M-V on a cluster": 1.83}], "agreement": {"margin": 0.03, "all methods but RPBE and ωB97M-V on a cluster": {"on_each_member's_sign": {"agree": 2, "disagree": 0}, "on_each_pair's_order": {"agree": 1, "disagree": 0}}, "all methods": {"on_each_member's_sign": {"agree": 2, "disagree": 0}, "on_each_pair's_order": {"agree": 1, "disagree": 0}}, "HSE06-D3(BJ) against r²SCAN+rVV10": {"on_each_member's_sign": {"agree": 2, "disagree": 0}, "on_each_pair's_order": {"agree": 1, "disagree": 0}, "mean_difference": 0.19, "mean_absolute_difference_as_percent_of_the_mean_size": 14.2, "mean_absolute_difference_in_changes_between_members_as_percent_of_their_mean_size": 8.3}, "rev-vdW-DF2 against r²SCAN+rVV10": {"on_each_member's_sign": {"agree": 2, "disagree": 0}, "on_each_pair's_order": {"agree": 1, "disagree": 0}, "mean_difference": -0.03, "mean_absolute_difference_as_percent_of_the_mean_size": 3.7, "mean_absolute_difference_in_changes_between_members_as_percent_of_their_mean_size": 20.8}, "RPBE against r²SCAN+rVV10": {"on_each_member's_sign": {"agree": 2, "disagree": 0}, "on_each_pair's_order": {"agree": 1, "disagree": 0}, "mean_difference": 0.485, "mean_absolute_difference_as_percent_of_the_mean_size": 36.2, "mean_absolute_difference_in_changes_between_members_as_percent_of_their_mean_size": 64.6}, "ωB97M-V on a cluster against r²SCAN+rVV10": {"on_each_member's_sign": {"agree": 2, "disagree": 0}, "on_each_pair's_order": {"agree": 1, "disagree": 0}, "mean_difference": 0.235, "mean_absolute_difference_as_percent_of_the_mean_size": 17.5, "mean_absolute_difference_in_changes_between_members_as_percent_of_their_mean_size": 6.3}}}, {"quantity": "the adsorption energy, in eV", "methods_and_checks": ["Plane-wave PAW DFT on slabs in VASP 6.6.1, with no zero-point terms. A learned potential proposed the structures, r²SCAN+rVV10 converged them, and any other method is a single point on those. Where 17 saddles from the same search were set against experiments, mostly for small molecules on silicon and metals, r²SCAN+rVV10's energy from the gas was off by 0.38 eV on average (70% of their mean size), and too low in 16. Against seven measured activation energies of eliminations from silanes, halodisilanes and germanes in the gas, r²SCAN+rVV10 with zero-point terms was off by 0.18 eV on average (8%), and missed our mark on the changes between like reactions (0.28 eV off, or about 100% of their mean size). On those molecules ωB97M-V (7%) and CCSD(T) (5%) met our marks. The highest step of one atom's removal didn't predict the measured activation energies of eight whole etches of Si and SiO₂, and missed our mark. Three of those, all by halogens or their atoms, had a stage for which no path to a stable product was found, and the other five were off by 0.8 eV on average (about 80%). These checks, and any counts of repeated searches, are from calculations in our DFT code, another code. The quickest 26 of 28 steps that were searched afresh in both codes had the same sort of outcome, though in one a search found only a part of the path. Their r²SCAN+rVV10 barriers and other energies differed by a mean 0.018 eV (under 2%), and by at most 0.05 eV but for two reaction energies (0.13 and 0.28 eV), whose searches probably found different products. The other 2 weren't compared. RPBE has no dispersion term, so can put a state that dispersion binds, as it does a large adsorbed molecule, far too high. The methods' agreement is therefore also counted without it. A value “on a cluster” is a hybrid's on the slab, corrected to the named method on a cluster that is cut from it, and so isn't independent of that hybrid's."], "members": [{"member": "to *Ge (a back bond)", "r²SCAN+rVV10": -0.32, "HSE06-D3(BJ)": -0.28, "rev-vdW-DF2": -0.28, "RPBE": -0.04, "ωB97M-V on a cluster": -0.27}, {"member": "to *GeH (a chain bond)", "r²SCAN+rVV10": -0.32, "HSE06-D3(BJ)": -0.28, "rev-vdW-DF2": -0.29, "RPBE": -0.06, "ωB97M-V on a cluster": -0.29}], "agreement": {"margin": 0.03, "all methods but RPBE and ωB97M-V on a cluster": {"on_each_member's_sign": {"agree": 2, "disagree": 0}, "on_each_pair's_order": {"agree": 0, "disagree": 0, "too_close_to_tell": 1}}, "all methods": {"on_each_member's_sign": {"agree": 2, "disagree": 0}, "on_each_pair's_order": {"agree": 0, "disagree": 0, "too_close_to_tell": 1}}, "HSE06-D3(BJ) against r²SCAN+rVV10": {"on_each_member's_sign": {"agree": 2, "disagree": 0}, "on_each_pair's_order": {"agree": 0, "disagree": 0, "too_close_to_tell": 1}, "mean_difference": 0.04, "mean_absolute_difference_as_percent_of_the_mean_size": 12.5, "mean_absolute_difference_in_changes_between_members_as_percent_of_their_mean_size": null}, "rev-vdW-DF2 against r²SCAN+rVV10": {"on_each_member's_sign": {"agree": 2, "disagree": 0}, "on_each_pair's_order": {"agree": 0, "disagree": 0, "too_close_to_tell": 1}, "mean_difference": 0.035, "mean_absolute_difference_as_percent_of_the_mean_size": 10.9, "mean_absolute_difference_in_changes_between_members_as_percent_of_their_mean_size": null}, "RPBE against r²SCAN+rVV10": {"on_each_member's_sign": {"agree": 2, "disagree": 0}, "on_each_pair's_order": {"agree": 0, "disagree": 0, "too_close_to_tell": 1}, "mean_difference": 0.27, "mean_absolute_difference_as_percent_of_the_mean_size": 84.4, "mean_absolute_difference_in_changes_between_members_as_percent_of_their_mean_size": null}, "ωB97M-V on a cluster against r²SCAN+rVV10": {"on_each_member's_sign": {"agree": 2, "disagree": 0}, "on_each_pair's_order": {"agree": 0, "disagree": 0, "too_close_to_tell": 1}, "mean_difference": 0.04, "mean_absolute_difference_as_percent_of_the_mean_size": 12.5, "mean_absolute_difference_in_changes_between_members_as_percent_of_their_mean_size": null}}}, {"quantity": "the reaction energy, in eV", "methods_and_checks": ["Plane-wave PAW DFT on slabs in VASP 6.6.1, with no zero-point terms. A learned potential proposed the structures, r²SCAN+rVV10 converged them, and any other method is a single point on those. Where 17 saddles from the same search were set against experiments, mostly for small molecules on silicon and metals, r²SCAN+rVV10's energy from the gas was off by 0.38 eV on average (70% of their mean size), and too low in 16. Against seven measured activation energies of eliminations from silanes, halodisilanes and germanes in the gas, r²SCAN+rVV10 with zero-point terms was off by 0.18 eV on average (8%), and missed our mark on the changes between like reactions (0.28 eV off, or about 100% of their mean size). On those molecules ωB97M-V (7%) and CCSD(T) (5%) met our marks. The highest step of one atom's removal didn't predict the measured activation energies of eight whole etches of Si and SiO₂, and missed our mark. Three of those, all by halogens or their atoms, had a stage for which no path to a stable product was found, and the other five were off by 0.8 eV on average (about 80%). These checks, and any counts of repeated searches, are from calculations in our DFT code, another code. The quickest 26 of 28 steps that were searched afresh in both codes had the same sort of outcome, though in one a search found only a part of the path. Their r²SCAN+rVV10 barriers and other energies differed by a mean 0.018 eV (under 2%), and by at most 0.05 eV but for two reaction energies (0.13 and 0.28 eV), whose searches probably found different products. The other 2 weren't compared. RPBE has no dispersion term, so can put a state that dispersion binds, as it does a large adsorbed molecule, far too high. The methods' agreement is therefore also counted without it. A value “on a cluster” is a hybrid's on the slab, corrected to the named method on a cluster that is cut from it, and so isn't independent of that hybrid's."], "members": [{"member": "to *Ge (a back bond)", "r²SCAN+rVV10": 0.27, "HSE06-D3(BJ)": 0.42, "rev-vdW-DF2": 0.3, "RPBE": 0.57, "ωB97M-V on a cluster": 0.31}, {"member": "to *GeH (a chain bond)", "r²SCAN+rVV10": 0.67, "HSE06-D3(BJ)": 0.84, "rev-vdW-DF2": 0.79, "RPBE": 1.36, "ωB97M-V on a cluster": 0.76}], "agreement": {"margin": 0.03, "all methods but RPBE and ωB97M-V on a cluster": {"on_each_member's_sign": {"agree": 2, "disagree": 0}, "on_each_pair's_order": {"agree": 1, "disagree": 0}}, "all methods": {"on_each_member's_sign": {"agree": 2, "disagree": 0}, "on_each_pair's_order": {"agree": 1, "disagree": 0}}, "HSE06-D3(BJ) against r²SCAN+rVV10": {"on_each_member's_sign": {"agree": 2, "disagree": 0}, "on_each_pair's_order": {"agree": 1, "disagree": 0}, "mean_difference": 0.16, "mean_absolute_difference_as_percent_of_the_mean_size": 34.0, "mean_absolute_difference_in_changes_between_members_as_percent_of_their_mean_size": 5.0}, "rev-vdW-DF2 against r²SCAN+rVV10": {"on_each_member's_sign": {"agree": 2, "disagree": 0}, "on_each_pair's_order": {"agree": 1, "disagree": 0}, "mean_difference": 0.075, "mean_absolute_difference_as_percent_of_the_mean_size": 16.0, "mean_absolute_difference_in_changes_between_members_as_percent_of_their_mean_size": 22.5}, "RPBE against r²SCAN+rVV10": {"on_each_member's_sign": {"agree": 2, "disagree": 0}, "on_each_pair's_order": {"agree": 1, "disagree": 0}, "mean_difference": 0.495, "mean_absolute_difference_as_percent_of_the_mean_size": 105.3, "mean_absolute_difference_in_changes_between_members_as_percent_of_their_mean_size": 97.5}, "ωB97M-V on a cluster against r²SCAN+rVV10": {"on_each_member's_sign": {"agree": 2, "disagree": 0}, "on_each_pair's_order": {"agree": 1, "disagree": 0}, "mean_difference": 0.065, "mean_absolute_difference_as_percent_of_the_mean_size": 13.8, "mean_absolute_difference_in_changes_between_members_as_percent_of_their_mean_size": 12.5}}}]}